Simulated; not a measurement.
{"formula": "ZrIr3", "space_group": "Pm-3m", "property": "phonon spectrum", "method": {"name": "harmonic phonons by finite displacements in r²SCAN", "program": "The DFT code for the forces and phonopy 4.13 for the interpolation, with our own scripts for the force constants and sums", "known_error": "In our tests on crystals that r²SCAN makes metals without moments, the entropy at 298 K was typically 2% from the measured one and at worst 13% too low (13 crystals), the highest optical frequency at Γ, without any longitudinal shift, typically 4% and at worst 14% (14), and the zone's boundary wasn't tested."}, "notes": ["The force constants are from frozen waves at 5 distinct wavevectors, on a superlattice that is at least 11 Å across.", "The electrons are smeared by 0.15 eV, which weakens any anomaly that comes from the Fermi surface.", "The sums over the modes are given whether or not the crystal survives to each temperature, and leave out anharmonicity, thermal expansion and the electrons' part.", "The k-points can move a metal's low modes far: in our tests a denser mesh raised one by half in one metal, and made a large imaginary one real in another.", "An instability that the Fermi surface causes between the calculated wavevectors could be missed, as could a weak one to a uniform strain.", "The Debye temperature is that of a Debye spectrum with the same mean frequency, and can lie far from the usual one, which rests on the sound waves.", "The dispersion's lines are in the reciprocal axes of the conventional cell, and run from Γ up to the wave that doubles the primitive cell. A point with * is interpolated, which is least sure for the lowest branches, and can make a real mode imaginary.", "The values leave out spin–orbit coupling."], "structure": {"cell": {"a": 3.955}, "sites": [["Zr", "1a", 0, 0, 0], ["Ir", "3c", 0, 0.5, 0.5]], "relaxed_in": "r²SCAN", "starting_structure": "a measured one from the Crystallography Open Database"}, "values": {"has_imaginary_modes": false, "highest_frequency_cm-1": 225, "optical_frequencies_at_gamma_cm-1": [138, 138, 138, 140, 140, 140, 206, 206, 206], "frequencies_at_zone_boundary_cm-1": {"R": [103, 103, 104, 104, 104, 127, 127, 127, 196, 212, 212, 212], "X": [106, 106, 116, 116, 145, 145, 150, 152, 158, 203, 203, 225], "M": [121, 121, 124, 127, 138, 141, 141, 156, 167, 206, 220, 220]}, "dispersion_cm-1": {"(ζ, 0, 0)": {"ζ = 0": [0, 0, 0, 138, 138, 138, 140, 140, 140, 206, 206, 206], "ζ = 1/8*": [34, 34, 53, 137, 137, 140, 140, 140, 144, 206, 206, 209], "ζ = 1/4*": [65, 65, 99, 133, 133, 141, 141, 146, 153, 205, 205, 216], "ζ = 3/8*": [90, 90, 125, 125, 133, 144, 144, 150, 159, 204, 204, 223], "ζ = 1/2": [106, 106, 116, 116, 145, 145, 150, 152, 158, 203, 203, 225]}, "(ζ, ζ, 0)": {"ζ = 0": [0, 0, 0, 138, 138, 138, 140, 140, 140, 206, 206, 206], "ζ = 1/8*": [38, 48, 77, 137, 138, 139, 140, 140, 149, 206, 208, 209], "ζ = 1/4*": [74, 90, 127, 134, 137, 138, 142, 143, 164, 206, 213, 215], "ζ = 3/8*": [104, 121, 128, 129, 134, 139, 145, 154, 167, 206, 218, 219], "ζ = 1/2": [121, 121, 124, 127, 138, 141, 141, 156, 167, 206, 220, 220]}, "(ζ, ζ, ζ)": {"ζ = 0": [0, 0, 0, 138, 138, 138, 140, 140, 140, 206, 206, 206], "ζ = 1/8*": [50, 50, 94, 136, 137, 137, 142, 142, 153, 208, 208, 210], "ζ = 1/4": [88, 88, 127, 127, 132, 143, 143, 145, 174, 211, 211, 216], "ζ = 3/8*": [106, 106, 112, 112, 129, 131, 131, 132, 189, 212, 212, 216], "ζ = 1/2": [103, 103, 104, 104, 104, 127, 127, 127, 196, 212, 212, 212]}}, "density_of_states": {"bin_width_cm-1": 20, "percent_of_modes": [0, 0, 1, 2, 4, 14, 30, 17, 6, 1, 23, 2]}, "mean_frequency_cm-1": 150, "mean_frequency_by_element_cm-1": {"Zr": 196, "Ir": 135}, "debye_temperature_of_the_mean_frequency_K": 289, "widest_gap_cm-1": 7, "branch_groups": [{"branches": 9, "range_cm-1": [0, 196], "kinetic_energy_percent": {"Ir": 94}}, {"branches": 3, "range_cm-1": [203, 225], "kinetic_energy_percent": {"Zr": 83, "Ir": 17}}], "zero_point_energy_meV_per_atom": 28.0, "vibrational_free_energy_meV_per_atom": {"50 K": 28, "100 K": 24, "200 K": 5, "298 K": -26, "600 K": -164, "1000 K": -406}, "vibrational_entropy_J_per_K_mol_atoms": {"50 K": 2.7, "100 K": 11.3, "200 K": 25.3, "298 K": 34.6, "600 K": 51.6, "1000 K": 64.2}, "isochoric_heat_capacity_J_per_K_mol_atoms": {"50 K": 7.3, "100 K": 17.1, "200 K": 22.5, "298 K": 23.8, "600 K": 24.7, "1000 K": 24.8}, "isochoric_specific_heat_at_298_K_J_per_g_K": 0.143, "mean_on_site_force_constant_N_per_m": {"Zr": 214, "Ir": 218}, "rms_displacement_along_one_axis_at_298_K_Å": {"Zr": 0.054, "Ir": 0.052}, "rms_displacement_along_one_axis_at_0_K_Å": {"Zr": 0.032, "Ir": 0.026}}, "ground_state": {"method": "r²SCAN", "program": "dft", "energy_above_hull_meV_per_atom": 0, "magnetic_order": "none"}, "notes_on_the_results": {"notes": ["The zone's boundary is listed only where a wave doubles the cell. The softest mode there has 100% of its kinetic energy on Ir. Ir moves furthest."]}, "run_times": {"this_property": ["r²SCAN single point (4 atoms, 3,456 k-points): 9 s on 4 vCPUs (AMD EPYC).", "r²SCAN single point, 8 runs: from 27 s (4 atoms, 3,456 k-points) to 2.4 min (16 atoms, 864 k-points) on 16 vCPUs (AMD EPYC), summing to 8.9 min.", "phonopy, phonon spectrum and thermal properties from given force constants (4 atoms): 2 s on 4 vCPUs (AMD EPYC).", "phonopy, phonon density of states from given force constants (4 atoms): 2 s on 4 vCPUs (AMD EPYC).", "phonopy, phonon dispersion from given force constants (4 atoms): 2 s on 4 vCPUs (AMD EPYC).", "Together these used 2.4 vCPU-hours."]}}